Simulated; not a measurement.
{"formula": "Cu2GeS3", "space_group": "Cc", "property": "the elastic constants, and the bulk, shear and Young's moduli, in a hybrid", "method": {"name": "small strains in a hybrid, starting from the crystal as relaxed in PBE0", "program": "dft", "run_in": "PBE0", "as_run": ["The DFT code strained the relaxed crystal in PBE0. Its stresses are corrected for a coarse k-mesh by runs of r²SCAN."], "in_general": "The crystal is strained slightly along each independent direction, in the hybrid that relaxed it and its own magnetic order. Each cell's atoms are relaxed on a coarse k-mesh, and r²SCAN's change of stress on a fine one corrects for that, except in a magnetic or correlated insulator, or where a strain nearly closes r²SCAN's gap. The moduli are Hill's means at 0 K. The DFT code relaxes the crystal and each strained cell's atoms, and gives the stresses. Our own scripts combine them and fit the constants."}, "notes": ["The DFT code strained the relaxed crystal in PBE0. Its stresses are corrected for a coarse k-mesh by runs of r²SCAN."], "structure": {"cell": {"a": 6.456, "b": 11.32, "c": 6.442, "beta": 108.49}, "sites": [["Cu", "4a", 0, 0.0868, 0], ["Cu", "4a", 0.0071, 0.252, 0.4991], ["Ge", "4a", 0.025, 0.4139, 0.0207], ["S", "4a", 0.3867, 0.079, 0.1402], ["S", "4a", 0.3845, 0.2427, 0.6237], ["S", "4a", 0.382, 0.4161, 0.1213]], "relaxed_in": "PBE0", "starting_structure": "a calculated one from the Materials Project"}, "values": {"bulk_modulus_in_GPa": 74, "shear_modulus_in_GPa": 35, "Young's_modulus_in_GPa": 92}, "notes_on_the_results": {"notes": ["Elastic constants in GPa (atoms relaxed under strains of about 1%, x along a and y in the plane of a and b): C₁₁ = 131, C₁₂ = 48.8, C₁₃ = 41.3, C₂₂ = 136, C₂₃ = 43.3, C₃₃ = 137, C₄₄ = 31.2, C₅₅ = 29.6, C₆₆ = 39.2, C₁₅ = 11.5, C₂₅ = −14.0, C₃₅ = −2.0, C₄₆ = −12.2.", "A polycrystal, by Hill's mean: bulk modulus 74.5 GPa, shear modulus 35.4 GPa, Young's modulus 91.7 GPa, Poisson's ratio 0.29.", "Held at the hybrid's lattice and not its own, and with its atoms relaxed, r²SCAN gives a bulk modulus of 74.9 GPa and a shear modulus of 36.5 GPa."]}, "run_times": {"this_calculation": ["r²SCAN relaxation in a fixed cell for the elastic constants, 9 runs (12 atoms, 294 k-points): from 32 s to 4.2 min (both of those: 5 steps) on 16 vCPUs, summing to 14 min.", "PBE0 relaxation in a fixed cell for the elastic constants, 8 runs (12 atoms, 36 k-points): from 29 s to 1.8 min (both of those: 4 steps) on 16 vCPUs, summing to 8.2 min.", "r²SCAN single point for the elastic constants, 8 runs (12 atoms, 36 k-points): 13 to 21 s each on 4 vCPUs (AMD EPYC), summing to 2.5 min.", "r²SCAN single point for the elastic constants, 8 runs (12 atoms, 294 k-points): 13 to 27 s each on 16 vCPUs, summing to 2.6 min.", "Together these used 6.8 vCPU-hours."]}}